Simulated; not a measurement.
{"formula": "Y5Ge6", "space_group": "Cmmm", "property": "relaxed structure and formation energy", "method": {"name": "r²SCAN", "program": "dft", "known_error": "On alloys and other crystals with few anions or none in our tests, it missed measured formation enthalpies by 0.05 eV per atom and volumes by 1.5% on average. Its competing phases and elements may have used one too. Put on one zero, their energies agreed within 0.13 meV per atom in nine of ten, but about one magnetic run in fifty ended in another state."}, "notes": ["A learned potential took the relaxation's first steps, and DFT finished it. No distortion of lower symmetry was looked for, except any that an order of spins or orbitals brings, so the crystal may be unstable against one.", "The hull is built from a list of measured and predicted phases of these elements, in the same method. Most of those were relaxed by a learned potential and then loosely by DFT, which in a few left the potential's cell as it was.", "In our tests the cohesive energies of 22 transition metals missed by 0.4 eV per atom on average, and a compound carries its elements' errors in proportion.", "The states at the Fermi level are averaged over about 0.1 eV.", "A label such as Y1 counts that element's sites, in the structure's order.", "The formation energy is relative to hcp Y (ferromagnetic in r²SCAN, unlike the real metal; the moments lower it by about 40 meV per atom) and diamond Ge.", "Our list of phases has no other structure of this formula, so none was compared."], "values": {"formation_energy_eV_per_atom": -0.863, "energy_above_hull_meV_per_atom": 45, "cohesive_energy_eV_per_atom": 4.85, "band_gap_eV": 0.0, "states_at_fermi_level_per_eV_per_atom": 0.38, "unenhanced_sommerfeld_coefficient_mJ_per_K2_per_mol_of_atoms": 0.9, "density_g_per_cm3": 5.95, "volume_Å3_per_atom": 22.32, "magnetic_order": "none", "dimensions_of_bonding": 3, "is_polar": false, "nearest_neighbours_Å": {"Ge–Ge": 2.43, "Y–Ge": 2.89}, "neighbours": {"Y1": "12 Ge (8 at 3.16 and 4 at 3.59 Å)", "Y2": "7 Ge (4 at 2.94, 2 at 3.00 and 1 at 3.02 Å)", "Y3": "7 Ge (1 at 2.89, 4 at 2.97 and 2 at 3.20 Å) and 2 Y at 3.55 Å", "Ge1": "2 Ge at 2.69 Å (95° apart) and 7 Y (4 at 2.97, 1 at 3.02 and 2 at 3.20 Å)", "Ge2": "2 Ge at 2.60 Å (100° apart) and 7 Y (1 at 2.89, 4 at 2.94 and 2 at 3.59 Å)", "Ge3": "3 Ge (1 at 2.43 and 2 at 2.60 Å) and 6 Y (2 at 3.00 and 4 at 3.16 Å)"}, "lowest_mixture_of_other_formulas": [{"formula": "YGe", "space_group": "Cmcm", "share_of_atoms": 0.545, "formation_energy_eV_per_atom": -0.977, "structure_is_from": "the Materials Project"}, {"formula": "Y2Ge3", "space_group": "Fmmm", "share_of_atoms": 0.455, "formation_energy_eV_per_atom": -0.826, "structure_is_from": "our own calculations"}], "energy_above_that_mixture_meV_per_atom": 45}, "structure": {"cell": {"a": 3.971, "b": 29.012, "c": 4.262}, "sites": [["Y", "2a", 0, 0, 0], ["Y", "4i", 0, 0.3856, 0], ["Y", "4j", 0, 0.1992, 0.5], ["Ge", "4i", 0, 0.2813, 0], ["Ge", "4j", 0, 0.0996, 0.5], ["Ge", "4j", 0, 0.4581, 0.5]], "relaxed_in": "r²SCAN", "before_relaxation": {"source": "a calculated one from the Alexandria database", "space_group": "Cmmm", "cell": {"a": 3.998, "b": 29.24, "c": 4.258}, "sites": [["Y", "2a", 0, 0, 0], ["Y", "4i", 0, 0.3851, 0], ["Y", "4j", 0, 0.1995, 0.5], ["Ge", "4i", 0, 0.2814, 0], ["Ge", "4j", 0, 0.1007, 0.5], ["Ge", "4j", 0, 0.4579, 0.5]]}}, "notes_on_the_results": {"notes": ["The relaxed crystal is itself among the listed phases, one from Alexandria.", "No lower state came from starting with parallel spins."]}, "run_times": {"relaxation_and_ground_state": ["The learned potential PET-MAD, first guess at the structure, which DFT may not use (11 atoms): 13 s on 4 vCPUs (AMD EPYC).", "r²SCAN single point, 4 runs (11 atoms): from 10 s (140 k-points, light settings) to 20 s (60 k-points, spin-polarised) on 4 vCPUs (AMD EPYC), summing to 66 s.", "r²SCAN single point (11 atoms, 560 k-points): 10 s on 16 vCPUs (AMD EPYC).", "r²SCAN relaxation (11 atoms, 200 k-points, 6 steps): 16 s on 16 vCPUs (AMD EPYC).", "r²SCAN single point with band energies (11 atoms, 200 k-points, bands at 179 k-points): 14 s on 16 vCPUs (AMD EPYC).", "Together these used 16 vCPU-minutes."]}}